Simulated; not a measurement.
{"series": "on AlN(10-10), with one NH₂ on each top Al and one H on each top N: first AlL₃ binds at N–H and loses L as HL; and in this step the radical H takes a hydrogen from the grafted group's L", "what_changes": "the ligand L", "about": "These values are gathered from the members' own records, and the series may have further members that aren't given here. A pair of members is compared in the methods that have both. The methods disagree on it if two put it in opposite orders, each by more than any stated margin, and it's otherwise too close to tell if one is within that margin. Signs are counted likewise. A percentage is null where the mean size is within the margin. Agreement between methods doesn't show that they're right.", "quantities": [{"quantity": "the barrier from the lowest earlier minimum on the surface to the saddle, in eV", "methods_and_checks": ["Plane-wave PAW DFT on slabs in VASP 6.6.1, with no zero-point terms. A learned potential proposed the structures, r²SCAN+rVV10 converged them, and any other method is a single point on those. This sort of step hasn't been checked against measurements. Where 17 of our saddles' energies from the gas were set against experiments, mostly for small molecules on silicon and metals, r²SCAN+rVV10 was off by 0.38 eV on average (70% of their mean size), and too low in 16. On the same structures the error was 0.30 eV (55%) in rev-vdW-DF2, 0.28 eV (51%) in RPBE. These checks, and any counts of repeated searches, are from calculations in our DFT code, another code. On our DFT code's structures for 81 cases, VASP's barriers and energies differed from that code's by a mean 0.016 eV in r²SCAN+rVV10 (1.4% of their mean size), by 0.009 eV or less in HSE06-D3(BJ) and RPBE (under 1%), and by 0.031 eV in rev-vdW-DF2 (3%). In the 38 quickest of 64 cases that were repeated whole, r²SCAN+rVV10's values differed by a median 0.013 eV (1%). But three of those searches ended with another path or site, and had values up to fourfold, or 1.5 eV, apart. RPBE has no dispersion term, so can put a state that dispersion binds, as it does a large adsorbed molecule, far too high. The methods' agreement is therefore also counted without it."], "members": [{"member": "Et", "note": "Its radical was aimed by rule, with no wider search.", "r²SCAN+rVV10": 0.03, "HSE06-D3(BJ)": 0.08, "rev-vdW-DF2": -0.03, "RPBE": 0.0}, {"member": "Me", "note": "Its radical was aimed by rule, with no wider search. Its adsorption energy and barrier count from a deeper well that another case found, whereas most aimed steps' count from their own path's start.", "r²SCAN+rVV10": 0.32, "HSE06-D3(BJ)": 0.33, "rev-vdW-DF2": 0.3, "RPBE": 0.18}], "agreement": {"margin": 0.03, "all methods but RPBE": {"on_each_member's_sign": {"agree": 1, "disagree": 0, "too_close_to_tell": 1}, "on_each_pair's_order": {"agree": 1, "disagree": 0}}, "all methods": {"on_each_member's_sign": {"agree": 1, "disagree": 0, "too_close_to_tell": 1}, "on_each_pair's_order": {"agree": 1, "disagree": 0}}, "HSE06-D3(BJ) against r²SCAN+rVV10": {"on_each_member's_sign": {"agree": 1, "disagree": 0, "too_close_to_tell": 1}, "on_each_pair's_order": {"agree": 1, "disagree": 0}, "mean_difference": 0.03, "mean_absolute_difference_as_percent_of_the_mean_size": 17.1, "mean_absolute_difference_in_changes_between_members_as_percent_of_their_mean_size": 13.8}, "rev-vdW-DF2 against r²SCAN+rVV10": {"on_each_member's_sign": {"agree": 1, "disagree": 0, "too_close_to_tell": 1}, "on_each_pair's_order": {"agree": 1, "disagree": 0}, "mean_difference": -0.04, "mean_absolute_difference_as_percent_of_the_mean_size": 22.9, "mean_absolute_difference_in_changes_between_members_as_percent_of_their_mean_size": 13.8}, "RPBE against r²SCAN+rVV10": {"on_each_member's_sign": {"agree": 1, "disagree": 0, "too_close_to_tell": 1}, "on_each_pair's_order": {"agree": 1, "disagree": 0}, "mean_difference": -0.085, "mean_absolute_difference_as_percent_of_the_mean_size": 48.6, "mean_absolute_difference_in_changes_between_members_as_percent_of_their_mean_size": 37.9}}}, {"quantity": "the largest rise on the whole way from the reactants to the products, any desorption included, in eV", "methods_and_checks": ["Plane-wave PAW DFT on slabs in VASP 6.6.1, with no zero-point terms. A learned potential proposed the structures, r²SCAN+rVV10 converged them, and any other method is a single point on those. This sort of step hasn't been checked against measurements. Where 17 of our saddles' energies from the gas were set against experiments, mostly for small molecules on silicon and metals, r²SCAN+rVV10 was off by 0.38 eV on average (70% of their mean size), and too low in 16. On the same structures the error was 0.30 eV (55%) in rev-vdW-DF2, 0.28 eV (51%) in RPBE. These checks, and any counts of repeated searches, are from calculations in our DFT code, another code. On our DFT code's structures for 81 cases, VASP's barriers and energies differed from that code's by a mean 0.016 eV in r²SCAN+rVV10 (1.4% of their mean size), by 0.009 eV or less in HSE06-D3(BJ) and RPBE (under 1%), and by 0.031 eV in rev-vdW-DF2 (3%). In the 38 quickest of 64 cases that were repeated whole, r²SCAN+rVV10's values differed by a median 0.013 eV (1%). But three of those searches ended with another path or site, and had values up to fourfold, or 1.5 eV, apart. RPBE has no dispersion term, so can put a state that dispersion binds, as it does a large adsorbed molecule, far too high. The methods' agreement is therefore also counted without it."], "members": [{"member": "Et", "note": "Its radical was aimed by rule, with no wider search.", "r²SCAN+rVV10": 0.07, "HSE06-D3(BJ)": 0.14, "rev-vdW-DF2": 0.08, "RPBE": 0.07}, {"member": "Me", "note": "Its radical was aimed by rule, with no wider search. Its adsorption energy and barrier count from a deeper well that another case found, whereas most aimed steps' count from their own path's start.", "r²SCAN+rVV10": 0.32, "HSE06-D3(BJ)": 0.33, "rev-vdW-DF2": 0.3, "RPBE": 0.18}], "agreement": {"margin": 0.03, "all methods but RPBE": {"on_each_member's_sign": {"agree": 2, "disagree": 0}, "on_each_pair's_order": {"agree": 1, "disagree": 0}}, "all methods": {"on_each_member's_sign": {"agree": 2, "disagree": 0}, "on_each_pair's_order": {"agree": 1, "disagree": 0}}, "HSE06-D3(BJ) against r²SCAN+rVV10": {"on_each_member's_sign": {"agree": 2, "disagree": 0}, "on_each_pair's_order": {"agree": 1, "disagree": 0}, "mean_difference": 0.04, "mean_absolute_difference_as_percent_of_the_mean_size": 20.5, "mean_absolute_difference_in_changes_between_members_as_percent_of_their_mean_size": 24.0}, "rev-vdW-DF2 against r²SCAN+rVV10": {"on_each_member's_sign": {"agree": 2, "disagree": 0}, "on_each_pair's_order": {"agree": 1, "disagree": 0}, "mean_difference": -0.005, "mean_absolute_difference_as_percent_of_the_mean_size": 7.7, "mean_absolute_difference_in_changes_between_members_as_percent_of_their_mean_size": 12.0}, "RPBE against r²SCAN+rVV10": {"on_each_member's_sign": {"agree": 2, "disagree": 0}, "on_each_pair's_order": {"agree": 1, "disagree": 0}, "mean_difference": -0.07, "mean_absolute_difference_as_percent_of_the_mean_size": 35.9, "mean_absolute_difference_in_changes_between_members_as_percent_of_their_mean_size": 56.0}}}, {"quantity": "the saddle's energy from the gas, in eV", "methods_and_checks": ["Plane-wave PAW DFT on slabs in VASP 6.6.1, with no zero-point terms. A learned potential proposed the structures, r²SCAN+rVV10 converged them, and any other method is a single point on those. This sort of step hasn't been checked against measurements. Where 17 of our saddles' energies from the gas were set against experiments, mostly for small molecules on silicon and metals, r²SCAN+rVV10 was off by 0.38 eV on average (70% of their mean size), and too low in 16. On the same structures the error was 0.30 eV (55%) in rev-vdW-DF2, 0.28 eV (51%) in RPBE. These checks, and any counts of repeated searches, are from calculations in our DFT code, another code. On our DFT code's structures for 81 cases, VASP's barriers and energies differed from that code's by a mean 0.016 eV in r²SCAN+rVV10 (1.4% of their mean size), by 0.009 eV or less in HSE06-D3(BJ) and RPBE (under 1%), and by 0.031 eV in rev-vdW-DF2 (3%). In the 38 quickest of 64 cases that were repeated whole, r²SCAN+rVV10's values differed by a median 0.013 eV (1%). But three of those searches ended with another path or site, and had values up to fourfold, or 1.5 eV, apart. RPBE has no dispersion term, so can put a state that dispersion binds, as it does a large adsorbed molecule, far too high. The methods' agreement is therefore also counted without it."], "members": [{"member": "Et", "note": "Its radical was aimed by rule, with no wider search.", "r²SCAN+rVV10": -0.02, "HSE06-D3(BJ)": 0.14, "rev-vdW-DF2": -0.1, "RPBE": 0.07}, {"member": "Me", "note": "Its radical was aimed by rule, with no wider search. Its adsorption energy and barrier count from a deeper well that another case found, whereas most aimed steps' count from their own path's start.", "r²SCAN+rVV10": 0.03, "HSE06-D3(BJ)": 0.2, "rev-vdW-DF2": -0.03, "RPBE": 0.16}], "agreement": {"margin": 0.03, "all methods but RPBE": {"on_each_member's_sign": {"agree": 0, "disagree": 1, "too_close_to_tell": 1}, "on_each_pair's_order": {"agree": 1, "disagree": 0}}, "all methods": {"on_each_member's_sign": {"agree": 0, "disagree": 1, "too_close_to_tell": 1}, "on_each_pair's_order": {"agree": 1, "disagree": 0}}, "HSE06-D3(BJ) against r²SCAN+rVV10": {"on_each_member's_sign": {"agree": 0, "disagree": 0, "too_close_to_tell": 2}, "on_each_pair's_order": {"agree": 1, "disagree": 0}, "mean_difference": 0.165, "mean_absolute_difference_as_percent_of_the_mean_size": null, "mean_absolute_difference_in_changes_between_members_as_percent_of_their_mean_size": 20.0}, "rev-vdW-DF2 against r²SCAN+rVV10": {"on_each_member's_sign": {"agree": 0, "disagree": 0, "too_close_to_tell": 2}, "on_each_pair's_order": {"agree": 1, "disagree": 0}, "mean_difference": -0.07, "mean_absolute_difference_as_percent_of_the_mean_size": null, "mean_absolute_difference_in_changes_between_members_as_percent_of_their_mean_size": 40.0}, "RPBE against r²SCAN+rVV10": {"on_each_member's_sign": {"agree": 0, "disagree": 0, "too_close_to_tell": 2}, "on_each_pair's_order": {"agree": 1, "disagree": 0}, "mean_difference": 0.11, "mean_absolute_difference_as_percent_of_the_mean_size": null, "mean_absolute_difference_in_changes_between_members_as_percent_of_their_mean_size": 80.0}}}, {"quantity": "the adsorption energy, in eV", "methods_and_checks": ["Plane-wave PAW DFT on slabs in VASP 6.6.1, with no zero-point terms. A learned potential proposed the structures, r²SCAN+rVV10 converged them, and any other method is a single point on those. This sort of step hasn't been checked against measurements. Where 17 of our saddles' energies from the gas were set against experiments, mostly for small molecules on silicon and metals, r²SCAN+rVV10 was off by 0.38 eV on average (70% of their mean size), and too low in 16. On the same structures the error was 0.30 eV (55%) in rev-vdW-DF2, 0.28 eV (51%) in RPBE. These checks, and any counts of repeated searches, are from calculations in our DFT code, another code. On our DFT code's structures for 81 cases, VASP's barriers and energies differed from that code's by a mean 0.016 eV in r²SCAN+rVV10 (1.4% of their mean size), by 0.009 eV or less in HSE06-D3(BJ) and RPBE (under 1%), and by 0.031 eV in rev-vdW-DF2 (3%). In the 38 quickest of 64 cases that were repeated whole, r²SCAN+rVV10's values differed by a median 0.013 eV (1%). But three of those searches ended with another path or site, and had values up to fourfold, or 1.5 eV, apart. RPBE has no dispersion term, so can put a state that dispersion binds, as it does a large adsorbed molecule, far too high. The methods' agreement is therefore also counted without it."], "members": [{"member": "Et", "note": "Its radical was aimed by rule, with no wider search.", "r²SCAN+rVV10": -0.05, "HSE06-D3(BJ)": 0.06, "rev-vdW-DF2": -0.07, "RPBE": 0.07}, {"member": "Me", "note": "Its radical was aimed by rule, with no wider search. Its adsorption energy and barrier count from a deeper well that another case found, whereas most aimed steps' count from their own path's start.", "r²SCAN+rVV10": -0.29, "HSE06-D3(BJ)": -0.13, "rev-vdW-DF2": -0.33, "RPBE": -0.01}], "agreement": {"margin": 0.03, "all methods but RPBE": {"on_each_member's_sign": {"agree": 1, "disagree": 1}, "on_each_pair's_order": {"agree": 1, "disagree": 0}}, "all methods": {"on_each_member's_sign": {"agree": 0, "disagree": 1, "too_close_to_tell": 1}, "on_each_pair's_order": {"agree": 1, "disagree": 0}}, "HSE06-D3(BJ) against r²SCAN+rVV10": {"on_each_member's_sign": {"agree": 1, "disagree": 1}, "on_each_pair's_order": {"agree": 1, "disagree": 0}, "mean_difference": 0.135, "mean_absolute_difference_as_percent_of_the_mean_size": 79.4, "mean_absolute_difference_in_changes_between_members_as_percent_of_their_mean_size": 20.8}, "rev-vdW-DF2 against r²SCAN+rVV10": {"on_each_member's_sign": {"agree": 2, "disagree": 0}, "on_each_pair's_order": {"agree": 1, "disagree": 0}, "mean_difference": -0.03, "mean_absolute_difference_as_percent_of_the_mean_size": 17.6, "mean_absolute_difference_in_changes_between_members_as_percent_of_their_mean_size": 8.3}, "RPBE against r²SCAN+rVV10": {"on_each_member's_sign": {"agree": 0, "disagree": 1, "too_close_to_tell": 1}, "on_each_pair's_order": {"agree": 1, "disagree": 0}, "mean_difference": 0.2, "mean_absolute_difference_as_percent_of_the_mean_size": 117.6, "mean_absolute_difference_in_changes_between_members_as_percent_of_their_mean_size": 66.7}}}, {"quantity": "the reaction energy, in eV", "methods_and_checks": ["Plane-wave PAW DFT on slabs in VASP 6.6.1, with no zero-point terms. A learned potential proposed the structures, r²SCAN+rVV10 converged them, and any other method is a single point on those. This sort of step hasn't been checked against measurements. Where 17 of our saddles' energies from the gas were set against experiments, mostly for small molecules on silicon and metals, r²SCAN+rVV10 was off by 0.38 eV on average (70% of their mean size), and too low in 16. On the same structures the error was 0.30 eV (55%) in rev-vdW-DF2, 0.28 eV (51%) in RPBE. These checks, and any counts of repeated searches, are from calculations in our DFT code, another code. On our DFT code's structures for 81 cases, VASP's barriers and energies differed from that code's by a mean 0.016 eV in r²SCAN+rVV10 (1.4% of their mean size), by 0.009 eV or less in HSE06-D3(BJ) and RPBE (under 1%), and by 0.031 eV in rev-vdW-DF2 (3%). In the 38 quickest of 64 cases that were repeated whole, r²SCAN+rVV10's values differed by a median 0.013 eV (1%). But three of those searches ended with another path or site, and had values up to fourfold, or 1.5 eV, apart. RPBE has no dispersion term, so can put a state that dispersion binds, as it does a large adsorbed molecule, far too high. The methods' agreement is therefore also counted without it."], "members": [{"member": "Et", "note": "Its radical was aimed by rule, with no wider search.", "r²SCAN+rVV10": -0.52, "HSE06-D3(BJ)": -0.32, "rev-vdW-DF2": -0.56, "RPBE": -0.49}, {"member": "Me", "note": "Its radical was aimed by rule, with no wider search. Its adsorption energy and barrier count from a deeper well that another case found, whereas most aimed steps' count from their own path's start.", "r²SCAN+rVV10": -0.36, "HSE06-D3(BJ)": -0.18, "rev-vdW-DF2": -0.38, "RPBE": -0.35}], "agreement": {"margin": 0.03, "all methods but RPBE": {"on_each_member's_sign": {"agree": 2, "disagree": 0}, "on_each_pair's_order": {"agree": 1, "disagree": 0}}, "all methods": {"on_each_member's_sign": {"agree": 2, "disagree": 0}, "on_each_pair's_order": {"agree": 1, "disagree": 0}}, "HSE06-D3(BJ) against r²SCAN+rVV10": {"on_each_member's_sign": {"agree": 2, "disagree": 0}, "on_each_pair's_order": {"agree": 1, "disagree": 0}, "mean_difference": 0.19, "mean_absolute_difference_as_percent_of_the_mean_size": 43.2, "mean_absolute_difference_in_changes_between_members_as_percent_of_their_mean_size": 12.5}, "rev-vdW-DF2 against r²SCAN+rVV10": {"on_each_member's_sign": {"agree": 2, "disagree": 0}, "on_each_pair's_order": {"agree": 1, "disagree": 0}, "mean_difference": -0.03, "mean_absolute_difference_as_percent_of_the_mean_size": 6.8, "mean_absolute_difference_in_changes_between_members_as_percent_of_their_mean_size": 12.5}, "RPBE against r²SCAN+rVV10": {"on_each_member's_sign": {"agree": 2, "disagree": 0}, "on_each_pair's_order": {"agree": 1, "disagree": 0}, "mean_difference": 0.02, "mean_absolute_difference_as_percent_of_the_mean_size": 4.5, "mean_absolute_difference_in_changes_between_members_as_percent_of_their_mean_size": 12.5}}}]}